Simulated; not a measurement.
{"formula": "LiBi3O4Br2", "space_group": "Amm2", "property": "elastic stiffness", "method": {"name": "r²SCAN, from the stresses under strains of about 1% with the atoms relaxed, at 0 K", "program": "dft", "known_error": "In our tests of r²SCAN on semiconductors and insulators without moments, the bulk modulus was typically 6% from the measured one (167 crystals), and the shear modulus 4%, mostly too high (57)."}, "notes": ["The constants are the independent ones, in Voigt's notation, with x along a and y in the plane of a and b.", "The first three moduli are a polycrystal's, as Hill's means of Reuss's and Voigt's bounds, and they give the sound speeds and the Debye temperature. The hydrostatic bulk modulus is a single crystal's, in the limit of zero pressure. The minimum conductivity is Cahill's estimate of what vibrations alone would carry in the same solid fully disordered, at high temperature, and isn't the crystal's.", "An elastically stable crystal can still have unstable vibrations.", "The values leave out spin–orbit coupling.", "The remaining notes are on the crystal's structure and ground state.", "With spin–orbit coupling a gap in r²SCAN is usually too narrow, so it needn't be nearer the real one than the gap without."], "caution": "Some of these results are doubtful; see the notes after them.", "structure": {"cell": {"a": 5.504, "b": 5.509, "c": 12.66}, "sites": [["Li", "2a", 0, 0, 0], ["Bi", "2a", 0, 0, 0.3612], ["Bi", "2b", 0.5, 0, 0.5428], ["Bi", "2b", 0.5, 0, 0.8637], ["O", "8f", 0.2531, 0.2463, 0.4517], ["Br", "2a", 0, 0, 0.7105], ["Br", "2b", 0.5, 0, 0.2019]], "relaxed_in": "r²SCAN", "starting_structure": "a calculated one from the Materials Project"}, "values": {"bulk_modulus_GPa": 47.7, "shear_modulus_GPa": 25.0, "young_modulus_GPa": 63.9, "poisson_ratio": 0.28, "elastically_stable": true, "elastic_constants_GPa": {"C11": 150, "C12": 23.7, "C13": 20.6, "C22": 151, "C23": 21.7, "C33": 50.9, "C44": 15.3, "C55": 13.2, "C66": 22.7}, "density_g_per_cm3": 7.42, "hydrostatic_bulk_modulus_GPa": 41.7, "bulk_modulus_bounds_GPa": [41.7, 53.7], "shear_modulus_bounds_GPa": [20.8, 29.3], "universal_anisotropy_index": 2.3, "bulk_over_shear_modulus": 1.91, "young_moduli_along_x_y_z_GPa": [140, 140, 45.8], "linear_compressibilities_along_x_y_z_per_TPa": [3.83, 3.65, 16.5], "longitudinal_sound_speed_km_per_s": 3.3, "transverse_sound_speed_km_per_s": 1.84, "mean_sound_speed_km_per_s": 2.04, "debye_temperature_K": 227, "minimum_lattice_thermal_conductivity_W_per_m_K": 0.54}, "ground_state": {"method": "r²SCAN", "program": "dft", "energy_above_hull_meV_per_atom": 0, "magnetic_order": "none"}, "notes_on_the_results": {"notes": ["The crystal is so anisotropic that its polycrystal's shear modulus, and what follows from that, is only a rough guide.", "The remaining notes are on the crystal's structure and ground state.", "Without spin–orbit coupling, a wide gap in r²SCAN of an oxide of Bi is typically within about 10% of the measured edge of absorption."]}, "run_times": {"this_property": ["r²SCAN relaxation in a fixed cell for the elastic constants, 6 runs (10 atoms, 120 k-points): from 13 s (5 steps) to 24 s (7 steps) on 16 vCPUs (Intel Xeon), summing to 1.8 min.", "r²SCAN relaxation in a fixed cell for the elastic constants (10 atoms, 120 k-points, 1 step): 19 s on 4 vCPUs (Intel Xeon).", "Together these used 31 vCPU-minutes."]}}